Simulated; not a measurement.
{"material": "amorphous Mg₀.₆Al₀.₄O₁.₂ on GaN", "family": "amorphous insulators on GaN and silicon carbide", "design": {"channel": "GaN", "host": "Mg", "guest": "Al", "share": 0.4, "nitrogen": 0}, "what": "one cell of amorphous Mg₀.₆Al₀.₄O₁.₂", "formula": "Al24Mg36O72", "method": "Quenched from the melt with the learned potential PET-MAD, which also gave the vibrations, and relaxed with its cell in r²SCAN (our DFT code). The gap with vibrations is from one snapshot, so its difference from the gap at rest is noisy. A gap is at Γ. It passes over one filled level for every 20 anions, and up to as many empty ones that are spread over fewer than ten atoms. The optical permittivity is from r²SCAN in VASP.", "check_against_measurements": {"summary": "Barriers for holes were compared with 18 photoemission values from three groups, mostly of simple oxides on GaN. A change of insulator within one group's values was 0.63 eV off, against 1.03 eV for predicting no change, but among the metal oxides alone it was hardly better than predicting no change. Barriers for electrons failed the same check (1.6 eV off, no better than no change), and oxynitrides, the interface's own dipole and the other properties are unchecked.", "properties": {"barrier for holes": {"bar": "missed, with an error in a change of 0.63 eV, where 0.5 was allowed and predicting no change gives 1.03", "least_change_taken_as_resolved": "0.65 eV"}}, "failed": {"barrier for electrons": "an error in a change of 1.63 eV, against a bar of 0.50 and 1.60 for predicting no change"}}, "known_limit": "Against 12 measured cases on GaN and SiC, ten of this method's conduction edges were within about 0.8 eV, as often high as low. MgO's was about 3 eV too low, and that of an oxide of Al and Ti 1.5 eV too high. So a change in the barrier for electrons between insulators was no better than predicting none.", "caveats": ["By our own rule, a cell is partly crystallised if its cations' strongest Bragg peak is over half a perfect crystal's. Glassy ones have 0.15 to 0.4 of it, and some lie between.", "The hybrid's gaps of these glasses can miss those of real films by about 2 eV either way. Silica's is 9.9 eV against a measured 8.9 (Afanas'ev and Stesmans, 2000), and MgO's barriers on GaN are 2.3 eV for holes and 0.1 for electrons, against a measured 1.2 and 2.8 (Supardan and colleagues, 2019)."], "quench_ps": 13.8, "partly_crystallised": false, "density_g_cm3": 2.903, "optical_permittivity_zz": 2.746, "gap_ev": {"r2scan": 3.903, "hse06": 4.914, "dielectric_dependent_pbe0": 6.757, "dielectric_dependent_pbe0_with_vibrations": 6.527}, "cations": {"Al": {"anions_around": 4.125, "median_bond_angstrom": 1.777}, "Mg": {"anions_around": 4.611, "median_bond_angstrom": 2.027}}, "largest_force_left_ev_angstrom": 0.041, "structure_from_learned_potential": {"lattice_angstrom": [[11.555, 0.0, 0.0], [0.0, 11.555, 0.0], [0.0, 0.0, 11.555]], "sites_fractional": [["O", 0.8645, 0.6729, 0.1543], ["Al", 0.8692, 0.6956, 0.4376], ["Al", 0.7116, 0.0537, 0.6841], ["Mg", 0.2508, 0.8443, 0.6208], ["O", 0.2197, 0.2122, 0.2585], ["O", 0.602, 0.2392, 0.1569], ["O", 0.8761, 0.5345, 0.7439], ["O", 0.2873, 0.8481, 0.1692], ["Al", 0.9381, 0.0235, 0.8143], ["O", 0.7383, 0.242, 0.3567], ["Mg", 0.9024, 0.0674, 0.0842], ["O", 0.0751, 0.5136, 0.2376], ["O", 0.1145, 0.7148, 0.6807], ["Mg", 0.4654, 0.8549, 0.1128], ["O", 0.9442, 0.8785, 0.767], ["O", 0.2091, 0.6019, 0.069], ["Mg", 0.6287, 0.9776, 0.8884], ["Mg", 0.3598, 0.8757, 0.8461], ["Al", 0.9851, 0.5394, 0.8582], ["O", 0.3417, 0.0009, 0.5936], ["O", 0.9242, 0.497, 0.9926], ["O", 0.5926, 0.5545, 0.3272], ["Mg", 0.1021, 0.8574, 0.4035], ["O", 0.3884, 0.4316, 0.1857], ["O", 0.7139, 0.0241, 0.0437], ["Al", 0.6989, 0.3535, 0.1046], ["O", 0.09, 0.3508, 0.6008], ["O", 0.699, 0.6599, 0.898], ["Al", 0.4967, 0.6743, 0.654], ["Mg", 0.4828, 0.4816, 0.4486], ["Al", 0.1334, 0.2022, 0.1331], ["Mg", 0.2178, 0.0903, 0.6669], ["O", 0.6425, 0.7139, 0.6363], ["Mg", 0.3523, 0.0964, 0.4545], ["Mg", 0.468, 0.59, 0.2101], ["O", 0.3674, 0.2447, 0.9959], ["Al", 0.6141, 0.1741, 0.2982], ["Mg", 0.7155, 0.8431, 0.5413], ["O", 0.611, 0.9545, 0.7232], ["Al", 0.3582, 0.0993, 0.0309], ["O", 0.4012, 0.788, 0.6995], ["O", 0.8062, 0.26, 0.0434], ["Mg", 0.0609, 0.2749, 0.7535], ["Al", 0.3355, 0.7937, 0.3186], ["Mg", 0.518, 0.9523, 0.3423], ["O", 0.8726, 0.741, 0.5849], ["O", 0.11, 0.2991, 0.0237], ["Mg", 0.7779, 0.6766, 0.7249], ["O", 0.2543, 0.7743, 0.9363], ["Al", 0.997, 0.8046, 0.6451], ["O", 0.9632, 0.151, 0.4743], ["O", 0.3542, 0.0395, 0.8935], ["O", 0.0465, 0.9151, 0.5503], ["Mg", 0.75, 0.6015, 0.2575], ["O", 0.2105, 0.2064, 0.8005], ["Al", 0.9415, 0.7954, 0.2066], ["Mg", 0.7791, 0.1803, 0.5036], ["Al", 0.593, 0.7322, 0.9856], ["Mg", 0.425, 0.1886, 0.8367], ["Mg", 0.4833, 0.9201, 0.6227], ["O", 0.9918, 0.1753, 0.1909], ["Mg", 0.6236, 0.5034, 0.8612], ["O", 0.19, 0.9352, 0.7692], ["O", 0.8076, 0.0091, 0.5712], ["O", 0.0107, 0.1054, 0.7009], ["O", 0.1006, 0.4534, 0.814], ["O", 0.2847, 0.4592, 0.6461], ["O", 0.8474, 0.3296, 0.5784], ["O", 0.651, 0.8026, 0.1108], ["Al", 0.834, 0.3905, 0.7179], ["Mg", 0.7448, 0.2282, 0.8787], ["O", 0.6497, 0.0247, 0.2668], ["O", 0.3209, 0.6397, 0.2925], ["Mg", 0.03, 0.5932, 0.101], ["O", 0.1153, 0.9902, 0.3063], ["Al", 0.5946, 0.1193, 0.0619], ["O", 0.3514, 0.4553, 0.8975], ["O", 0.3495, 0.9741, 0.3316], ["O", 0.4767, 0.6518, 0.0463], ["O", 0.7676, 0.4246, 0.2192], ["O", 0.9914, 0.3477, 0.3736], ["O", 0.9894, 0.6841, 0.9031], ["O", 0.4848, 0.7943, 0.2784], ["O", 0.6572, 0.1793, 0.6235], ["O", 0.9039, 0.302, 0.8204], ["Mg", 0.7187, 0.4215, 0.3982], ["O", 0.5161, 0.8535, 0.9347], ["Mg", 0.8803, 0.2921, 0.2527], ["O", 0.4713, 0.0362, 0.1081], ["Mg", 0.3333, 0.6148, 0.9541], ["Al", 0.2403, 0.9921, 0.2258], ["Mg", 0.2222, 0.3449, 0.9115], ["O", 0.8673, 0.5476, 0.3997], ["O", 0.8681, 0.925, 0.1801], ["O", 0.5839, 0.1524, 0.9122], ["Al", 0.3932, 0.4462, 0.7498], ["O", 0.2346, 0.1988, 0.52], ["O", 0.9743, 0.765, 0.3534], ["O", 0.217, 0.0689, 0.0873], ["O", 0.1118, 0.5499, 0.4817], ["O", 0.7367, 0.7454, 0.3885], ["Mg", 0.5687, 0.7167, 0.4119], ["Al", 0.7184, 0.9279, 0.1648], ["Al", 0.2403, 0.3507, 0.5408], ["O", 0.6892, 0.3725, 0.7642], ["Mg", 0.2736, 0.6087, 0.456], ["O", 0.2492, 0.7873, 0.4489], ["Al", 0.2028, 0.7546, 0.0793], ["Al", 0.5967, 0.3166, 0.6492], ["Al", 0.9613, 0.0366, 0.5743], ["O", 0.6096, 0.423, 0.0065], ["O", 0.0038, 0.0526, 0.9457], ["O", 0.4981, 0.5568, 0.754], ["Mg", 0.1063, 0.7947, 0.8408], ["Al", 0.9803, 0.3003, 0.514], ["Mg", 0.2396, 0.5151, 0.211], ["O", 0.4623, 0.3109, 0.7229], ["Mg", 0.4455, 0.3867, 0.0357], ["O", 0.4447, 0.6321, 0.5152], ["Mg", 0.8418, 0.6549, 0.9913], ["Mg", 0.1726, 0.0567, 0.8938], ["Mg", 0.3613, 0.3008, 0.2962], ["O", 0.3248, 0.4105, 0.4254], ["Al", 0.0172, 0.5017, 0.3726], ["Mg", 0.9494, 0.3319, 0.9856], ["O", 0.6042, 0.3971, 0.5237], ["O", 0.4777, 0.1808, 0.3632], ["Mg", 0.1249, 0.5329, 0.6538], ["Mg", 0.0826, 0.1512, 0.3481], ["O", 0.7913, 0.0719, 0.8125], ["O", 0.5642, 0.8862, 0.4842], ["O", 0.0641, 0.7773, 0.1231]]}, "structure_after_r2scan": {"lattice_angstrom": [[11.401, -0.057, 0.107], [-0.057, 11.174, -0.167], [0.107, -0.167, 12.011]], "sites_fractional": [["O", 0.8628, 0.6725, 0.1654], ["Al", 0.8747, 0.6921, 0.4354], ["Al", 0.6934, 0.0575, 0.6792], ["Mg", 0.2447, 0.8383, 0.6192], ["O", 0.2312, 0.1924, 0.2397], ["O", 0.6076, 0.2462, 0.1592], ["O", 0.874, 0.5439, 0.7574], ["O", 0.2878, 0.8545, 0.1697], ["Al", 0.9243, 0.0128, 0.8104], ["O", 0.744, 0.2488, 0.3612], ["Mg", 0.8929, 0.075, 0.0764], ["O", 0.0788, 0.4983, 0.2431], ["O", 0.1163, 0.7046, 0.6794], ["Mg", 0.4661, 0.859, 0.1215], ["O", 0.9139, 0.8632, 0.7549], ["O", 0.2071, 0.6004, 0.0723], ["Mg", 0.6262, 0.9845, 0.8857], ["Mg", 0.3728, 0.8653, 0.8476], ["Al", 0.9843, 0.5451, 0.865], ["O", 0.3189, 0.0115, 0.5894], ["O", 0.929, 0.5012, 0.9967], ["O", 0.587, 0.5595, 0.3163], ["Mg", 0.1045, 0.8665, 0.4068], ["O", 0.3877, 0.4254, 0.1751], ["O", 0.7107, 0.0224, 0.047], ["Al", 0.7095, 0.3547, 0.0961], ["O", 0.0877, 0.3443, 0.6111], ["O", 0.7051, 0.6641, 0.908], ["Al", 0.5055, 0.6806, 0.6555], ["Mg", 0.5024, 0.4843, 0.4444], ["Al", 0.1315, 0.1988, 0.1266], ["Mg", 0.1935, 0.0748, 0.6843], ["O", 0.6482, 0.7428, 0.6671], ["Mg", 0.3354, 0.1063, 0.4553], ["Mg", 0.4686, 0.586, 0.2051], ["O", 0.3649, 0.2432, 0.9853], ["Al", 0.6171, 0.1885, 0.2954], ["Mg", 0.715, 0.8309, 0.5425], ["O", 0.5583, 0.0154, 0.7352], ["Al", 0.353, 0.0961, 0.0215], ["O", 0.3979, 0.7929, 0.6943], ["O", 0.8087, 0.25, 0.0315], ["Mg", 0.0605, 0.2796, 0.758], ["Al", 0.3322, 0.8052, 0.3157], ["Mg", 0.5153, 0.9709, 0.3531], ["O", 0.8789, 0.7256, 0.5777], ["O", 0.112, 0.2992, 0.0239], ["Mg", 0.7912, 0.7053, 0.748], ["O", 0.2565, 0.7717, 0.9385], ["Al", 0.9968, 0.7932, 0.6453], ["O", 0.9504, 0.1366, 0.4815], ["O", 0.3499, 0.0302, 0.8901], ["O", 0.0492, 0.9085, 0.5572], ["Mg", 0.7515, 0.5852, 0.2628], ["O", 0.1974, 0.1969, 0.8055], ["Al", 0.9424, 0.802, 0.2128], ["Mg", 0.7697, 0.132, 0.4738], ["Al", 0.5939, 0.7322, 0.9912], ["Mg", 0.4447, 0.164, 0.8235], ["Mg", 0.4684, 0.9359, 0.619], ["O", 0.9905, 0.1791, 0.1875], ["Mg", 0.6274, 0.5064, 0.8574], ["O", 0.1728, 0.9266, 0.7707], ["O", 0.7961, 0.9903, 0.5774], ["O", 0.9997, 0.0974, 0.7021], ["O", 0.1026, 0.4583, 0.8181], ["O", 0.2908, 0.4562, 0.6399], ["O", 0.8525, 0.3511, 0.5814], ["O", 0.6452, 0.8032, 0.115], ["Al", 0.8362, 0.3961, 0.7222], ["Mg", 0.7421, 0.2325, 0.8774], ["O", 0.6526, 0.0323, 0.2705], ["O", 0.3232, 0.6445, 0.2881], ["Mg", 0.0271, 0.5851, 0.1167], ["O", 0.1117, 0.994, 0.306], ["Al", 0.5929, 0.1231, 0.0644], ["O", 0.3575, 0.4532, 0.8877], ["O", 0.3419, 0.9806, 0.3349], ["O", 0.4738, 0.6499, 0.0478], ["O", 0.7856, 0.4233, 0.2028], ["O", 0.9953, 0.3304, 0.3847], ["O", 0.9851, 0.6964, 0.9041], ["O", 0.4856, 0.8102, 0.2825], ["O", 0.6669, 0.1813, 0.6009], ["O", 0.9023, 0.3052, 0.8207], ["Mg", 0.7599, 0.4087, 0.4546], ["O", 0.5226, 0.8518, 0.9327], ["Mg", 0.8847, 0.2976, 0.2571], ["O", 0.4639, 0.0417, 0.1053], ["Mg", 0.3316, 0.6087, 0.959], ["Al", 0.2397, 0.0118, 0.2263], ["Mg", 0.2308, 0.3332, 0.9128], ["O", 0.8808, 0.5375, 0.402], ["O", 0.8669, 0.9312, 0.1812], ["O", 0.5853, 0.1594, 0.9241], ["Al", 0.3959, 0.4413, 0.7428], ["O", 0.2114, 0.222, 0.469], ["O", 0.9762, 0.7693, 0.3532], ["O", 0.2076, 0.0605, 0.0746], ["O", 0.1376, 0.5153, 0.4799], ["O", 0.7368, 0.7362, 0.3985], ["Mg", 0.5655, 0.7234, 0.3982], ["Al", 0.7166, 0.9314, 0.1661], ["Al", 0.2302, 0.3742, 0.5179], ["O", 0.6892, 0.3669, 0.7628], ["Mg", 0.2926, 0.6082, 0.4479], ["O", 0.25, 0.7869, 0.4479], ["Al", 0.202, 0.7594, 0.0792], ["Al", 0.6013, 0.3167, 0.6457], ["Al", 0.951, 0.0254, 0.5807], ["O", 0.6207, 0.422, 0.9994], ["O", 0.9879, 0.0443, 0.9375], ["O", 0.5042, 0.5569, 0.7467], ["Mg", 0.116, 0.7811, 0.8398], ["Al", 0.9803, 0.2886, 0.5244], ["Mg", 0.2427, 0.5157, 0.2055], ["O", 0.4654, 0.2998, 0.7177], ["Mg", 0.4521, 0.3837, 0.0275], ["O", 0.4633, 0.641, 0.5157], ["Mg", 0.845, 0.6629, 0.0046], ["Mg", 0.163, 0.0481, 0.8998], ["Mg", 0.364, 0.301, 0.292], ["O", 0.3426, 0.422, 0.4175], ["Al", 0.0301, 0.4861, 0.377], ["Mg", 0.9525, 0.3309, 0.9826], ["O", 0.6133, 0.4119, 0.5355], ["O", 0.4802, 0.1836, 0.3634], ["Mg", 0.1298, 0.5237, 0.6631], ["Mg", 0.0879, 0.1632, 0.3511], ["O", 0.7748, 0.0636, 0.8045], ["O", 0.5679, 0.903, 0.4906], ["O", 0.0621, 0.776, 0.1267]]}, "run_times": ["r²SCAN and HSE06 on the channel's crystal in our DFT code (4 atoms): 11 s on 16 vCPUs (Intel Xeon).", "melt, quench and vibrations of the glass with PET-MAD, 6 runs (132 atoms): 1,480 to 3,333 s each on 4 vCPUs (AMD EPYC, Intel Xeon).", "r²SCAN relaxation of the glass in our DFT code, 6 runs (132 atoms): 103 to 296 s each on 16 vCPUs (AMD EPYC).", "levels of the glass in our DFT code, once with HSE06 and twice with dielectric-dependent PBE0, 6 runs (132 atoms): 271 to 443 s each on 16 vCPUs (AMD EPYC).", "melt and quench of the insulator on the channel with PET-MAD, 10 runs (309 atoms): 927 to 2,450 s each on 16 vCPUs (AMD EPYC, Intel Xeon).", "r²SCAN relaxation of the stack in our DFT code, 10 runs (399 atoms): 358 to 1,023 s each on 16 vCPUs (AMD EPYC, Intel Xeon)."]}